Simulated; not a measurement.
{"formula": "Ti12Sn3Bi", "space_group": "Pmmm", "property": "Mössbauer parameters", "of": {"nucleus": "119Sn"}, "method": {"name": "r²SCAN", "program": "dft", "known_error": "In our tests its isomer shifts missed 27 measured ones by 0.12 mm/s on average, and its splittings were typically a quarter off, and too large for tin(II)."}, "notes": ["The parameters are for atoms at rest. Velocities are for the γ ray of 23.87 keV. The splitting has the sign of eQVzz, for the excited level's tabulated quadrupole moment Q of −132 mb (Stone, IAEA, INDC(NDS)-0833, 2021). A site's number counts its element's sites in the structure's order.", "The hyperfine field rests on the calculated magnetic order, leaves out its orbital and dipolar parts, and isn't given as a value. At Sb in Pd₂MnSb it was 15% too large (Phys. Rev. C 13, OSTI 7362589).", "The isomer shift is against CaSnO₃ or SnO₂, from the density at the nucleus by a straight line that is fitted to the measured shifts of 27 sites. How well it ranks similar crystals hasn't been tested.", "Spin–orbit coupling is left out, which can move the gradients at and beside Sn and Bi. In our tests it moved some heavy elements' by next to nothing, and Bi's in Bi₂Se₃ by over half.", "The gradients are those of the magnetic state, whose order, uneven filling of the orbitals or slight distortion can give a site a gradient or an asymmetry that the structure's symmetry forbids.", "The remaining notes are on the crystal's structure and ground state.", "r²SCAN can give a metal moments that are too large, or that the real one lacks, and can choose the wrong order."], "structure": {"cell": {"a": 5.281, "b": 5.282, "c": 10.566}, "sites": [["Ti", "2i", 0.2505, 0, 0], ["Ti", "2j", 0.2444, 0, 0.5], ["Ti", "2r", 0, 0.5, 0.1252], ["Ti", "2r", 0, 0.5, 0.3731], ["Ti", "4v", 0.5, 0.2477, 0.2468], ["Sn", "1f", 0.5, 0.5, 0], ["Sn", "2q", 0, 0, 0.2499], ["Bi", "1h", 0.5, 0.5, 0.5]], "relaxed_in": "r²SCAN", "starting_structure": "a calculated one from the Alexandria database"}, "values": {"sites": {"Sn1": {"isomer_shift_mm_per_s": 1.48, "quadrupole_splitting_mm_per_s": 0.08, "Vzz_1e21_V_per_m2": -0.97, "asymmetry": 0.38, "Vzz_axis": "along c", "contact_hyperfine_field_T": null}, "Sn2": {"isomer_shift_mm_per_s": 1.47, "quadrupole_splitting_mm_per_s": 0.01, "Vzz_1e21_V_per_m2": -0.101, "asymmetry": 0.27, "Vzz_axis": "along c", "contact_hyperfine_field_T": null}}, "mean_isomer_shift_mm_per_s": 1.47}, "ground_state": {"method": "r²SCAN", "program": "dft", "energy_above_hull_meV_per_atom": 2, "magnetic_order": "ferromagnetic"}, "notes_on_the_results": {"notes": ["At Sn1 the calculation gives a contact hyperfine field of −37.8 T, counted as positive along the crystal's net spin moment.", "At Sn2 the calculation gives a contact hyperfine field of −40.1 T, counted as positive along the crystal's net spin moment.", "By Löwdin's projections, Sn1's valence shell holds 1.36 s and 3.50 p electrons, of which the p orbital along the axis of Vzz holds 1.17 electrons, and the two across it 1.16 each on average; Sn2's valence shell holds 1.36 s and 3.50 p electrons, of which the p orbital along the axis of Vzz holds 1.17 electrons, and the two across it 1.17 each on average. These counts move charge from anions to cations, so they compare only between sites with like neighbours, and to about 0.03 electron. In our tests an imbalance of under 0.2 electron followed the gradient poorly. In a few test crystals an s electron was worth about +3.6 mm/s of shift, and a p electron −0.4."]}, "run_times": {"this_property": ["r²SCAN single point with electric field gradients, with its SCF unconverged, 2 runs (16 atoms, 648 k-points, spin-polarised): 5.7 to 15 min each on 16 vCPUs.", "r²SCAN single point with electric field gradients (16 atoms, 648 k-points, spin-polarised): 6.5 min on 32 vCPUs (AMD EPYC).", "r²SCAN single point with electric field gradients (16 atoms, 294 k-points, spin-polarised): 8.9 min on 16 vCPUs (Intel Xeon).", "r²SCAN single point (16 atoms, 384 k-points, spin-polarised): 6.0 min on 32 vCPUs (AMD EPYC).", "Together these used 15 vCPU-hours."]}}